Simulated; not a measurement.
{"formula": "BaIn2P2", "space_group": "P2_1/m", "property": "barrier to an ion's migration", "of": {"ion": "Ba", "charge": 2, "mechanism": "vacancy", "path": "the easiest"}, "method": {"name": "HSE06 in a supercell, on paths from nudged elastic bands in the learned potential PET-MAD", "program": "The DFT code, with UPET 0.3.1 and ASE 3.30 for the paths", "known_error": "In our tests on 21 barriers of charged defects in insulators, nearly all of them vacancies, HSE06 missed the measured one by 0.16 eV on average and was too low in 17, where r²SCAN missed by 0.13 eV."}, "notes": ["The barrier is the least energy, above the lowest form of one isolated vacancy, at which the hops that were found join into an endless path. The energy to make the vacancy, its binding to other defects, and zero-point motion are left out.", "The potential's own figures and the size corrections come from structures that the learned potential PET-MAD relaxed and DFT didn't. The potential was trained on r²SCAN, and has no notion of charge.", "Each energy has its own size correction, for the strain between the defect and its periodic copies, which the potential finds in a cell of 240 atoms. By a sum over point charges, the charge's interaction with its copies makes the barrier too high by about 0.6 eV divided by the static permittivity, which wasn't calculated.", "HSE06 samples the supercell's whole zone with a mesh of 4 k-points.", "An element's sites are numbered in the order in which the structure lists them.", "The search follows a limited number of forms and hops, and can miss a lower path.", "Fixed settings of the search for hops, unless a run says otherwise: BFGS relaxes the defect's forms to 0.015 eV/Å or for 150 steps, whichever comes first. Each hop is first relaxed halfway along, in up to 5 of the roomiest ways past the atoms in between. Only hops that may bear on a barrier, and a few more, get a band, by one of those ways. Another way gets one only if its middle lies below that band's top, so a lower way can be missed. A band starts with 5 to 9 images between its ends, and has springs of 1 eV/Å² and the improved tangent. FIRE moves it to 0.3 eV/Å or for 25 steps, and then, with its top image climbing and looser limits for the others, to 0.04 eV/Å or for 80 steps. A band that passes a resting place is split there. A top image that hasn't settled is then moved on its own, by BFGS. A hop is given up if its ends relax to other places, if over 0.12 eV/Å is left on its top image, or if an atom jumps over 2.2 Å between images. In a larger cell BFGS relaxes each form and saddle to 0.01 eV/Å or for 110 steps, with a saddle kept from moving along its unstable mode, or along its band if none is found. It counts as lost there if its fastest atom's distance to one of its 4 nearest neighbours changes by over 0.3 Å. Any band still running 120 minutes into the search is stopped, and so is any relaxation at 180 minutes.", "Fixed settings of the denser bands in PET-MAD: up to 12 hops that still have no saddle, and may decide the easiest path or the barrier that was asked for, get such bands from two starts, and keep the lower. Those have 7 to 35 images between their ends, whatever number the run has set, and springs of 5 eV/Å². FIRE moves them whole for up to 250 steps, and only then do their top images climb, by BFGS. They are given up 220 minutes into the search, and in this potential the search's other two limits on time are 180 minutes longer than usual.", "Fixed settings of DFT's correction of a hop: it takes up to 10 quasi-Newton steps, which start from the potential's force constants and move no atom over 0.2 Å. They end once the next is predicted to change the energy by under 0.02 eV, or 0.06 after the last that is allowed, and that change is added. A saddle whose first forces reach 0.15 eV/Å (rms) is also tested by a step off it, if any step is left. HSE06 takes its own such steps after the semilocal functional's, from that one's geometry and force constants wherever it has settled the cell."], "caution": "The crystal's structure or ground state is in some doubt; see the notes after the results.", "values": {"barrier_eV": 1.17, "path_crosses_the_crystal": "along b", "hops_calculated_in_DFT": [{"between": "Ba2 and Ba2", "length_Å": 4.19, "direction": "along b", "saddle_above_the_lowest_form_eV": 1.17}, {"between": "Ba1 and Ba1", "length_Å": 4.19, "direction": "along b", "saddle_above_the_lowest_form_eV": 1.52}], "neighbours_of_the_moving_ion": {"at_the_limiting_saddle": "2 P at 2.93 to 2.99 Å, 2 more P at 3.45 Å and 3 In at 3.50 to 3.85 Å", "nearest_other_atom_there": "Ba at 3.73 Å", "nearest_P_there_had_they_not_moved": "2.62 to 2.68 Å", "nearest_P_when_it_is_on_its_lattice_site": "6 at 3.15 to 3.46 Å"}, "size_correction_in_the_barrier_eV": -0.11, "by_the_learned_potential_alone": {"barrier_eV": 1.27, "energies_along_the_limiting_hop_without_size_correction_eV": [0.0, 0.24, 0.75, 1.23, 1.38, 1.23, 0.77, 0.24, 0.0], "limiting_hop_bows_by_Å": 0.6}}, "structure": {"cell": {"a": 10.015, "b": 4.187, "c": 13.033, "beta": 95.31}, "sites": [["Ba", "2e", 0.0525, 0.25, 0.344], ["Ba", "2e", 0.66, 0.25, 0.9106], ["In", "2e", 0.0525, 0.25, 0.9041], ["In", "2e", 0.2724, 0.25, 0.7828], ["In", "2e", 0.4541, 0.25, 0.3365], ["In", "2e", 0.6872, 0.25, 0.467], ["P", "2e", 0.1079, 0.25, 0.1053], ["P", "2e", 0.1755, 0.25, 0.5888], ["P", "2e", 0.5773, 0.25, 0.1629], ["P", "2e", 0.7036, 0.25, 0.6669]], "relaxed_in": "r²SCAN+rVV10", "starting_structure": "a measured one from the Crystallography Open Database"}, "ground_state": {"method": "r²SCAN+rVV10", "program": "dft", "energy_above_hull_meV_per_atom": 0, "magnetic_order": "none"}, "notes_on_the_results": {"notes": ["The supercell has 60 atoms and repeats every 10.0 Å, with the crystal's lattice held. The vacancy is made by removing Ba²⁺, against a uniform background charge, so no polaron goes with it. The lattice is r²SCAN+rVV10's, and HSE06's own could give another barrier. Nothing is added to HSE06 for the dispersion forces that the ground state's method has. The potential has no notion of charge, so its own energies may be those of another charge.", "As the potential relaxes it, without DFT, the vacancy is lowest at Ba2. It is 0.15 eV higher at Ba1.", "For comparison, r²SCAN+rVV10 by the DFT code puts the limiting saddle 1.21 eV above the same form of the vacancy, with the same correction for the cell's size, where HSE06 has 1.17.", "On the vacancy and the saddle as r²SCAN+rVV10 had relaxed them, HSE06 found forces of 0.06 and 0.06 eV/Å (rms), for which the change from relaxing, under 0.02 eV, was only estimated.", "Of 5 candidate hops, the potential has a finished band for each. With no correction for the cell's size, it has the limiting hop's top at 1.38 eV. The lowest hops that this calculation left to the potential are one from Ba2 to Ba2, of 4.63 Å, with its top at 2.08 eV; one from Ba1 to Ba1, of 4.78 Å, at 2.31 eV; one from Ba2 to Ba1, of 5.04 Å, at 3.67 eV.", "In the supercell the potential has 1.38 eV for the saddle that limits its own easiest path, and on the same structures, with no atom moved, a second potential, PET-OMat, has 1.28 eV.", "The remaining notes are on the crystal's structure and ground state.", "Learned potentials relaxed some other structures of this formula and put them higher, and DFT didn't calculate them, so one may still be lower.", "At its size, the gap in r²SCAN+rVV10 is typically 20 to 40% too narrow, by our tests, and can be under half the real one."]}, "run_times": {"this_property": ["HSE06 single point, 4 runs: from 23 s (20 atoms, 18 k-points) to 2.1 min (59 atoms, 4 k-points, charged cell) on 16 vCPUs (AMD EPYC), summing to 6.3 min.", "r²SCAN+rVV10 single point (20 atoms, 18 k-points): 13 s on 4 vCPUs (AMD EPYC).", "The learned potential PET-MAD, relaxations and nudged elastic bands for a vacancy's hops, then single points of the smaller cell in PET-OMat (59 atoms, at least 5 paths, minima and saddles relaxed again with 239 atoms): 1.8 min on 16 vCPUs (Intel Xeon).", "The learned potential PET-MAD, finite-difference Hessian to precondition DFT's steps, 3 runs (59 atoms): 58 to 59 s each on 4 vCPUs (AMD EPYC), summing to 2.9 min.", "r²SCAN+rVV10 single point, 6 runs (59 atoms, 4 k-points, charged cell): 15 to 21 s each on 16 vCPUs (AMD EPYC), summing to 1.7 min.", "Together these used 2.8 vCPU-hours."]}}